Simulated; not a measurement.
{"formula": "Pd6AuBi3", "space_group": "C2/m", "property": "plasma frequency and Fermi velocity", "method": {"name": "r²SCAN", "program": "The DFT code and BoltzTraP2 26.3.1", "known_error": "In our tests on 28 metals, its plasma frequencies missed the measured ones by 13% in the median and were mostly too high, most of all in the magnets Fe and FeSn, at 1.7 and 2.6 times the measured."}, "notes": ["BoltzTraP2 interpolated the bands from 781 irreducible k-points. The sums over the Fermi surface are at 300 K, without spin–orbit coupling. The plasma frequency is Drude's, unscreened. All electrons are taken to have one mean free path λ, which isn't calculated. Correlations that make electrons heavier are left out."], "structure": {"cell": {"a": 14.296, "b": 5.869, "c": 4.734, "beta": 92.08}, "sites": [["Pd", "4i", 0.3187, 0, 0.2483], ["Pd", "8j", 0.1408, 0.2536, 0.2439], ["Au", "2a", 0, 0, 0], ["Bi", "2d", 0, 0.5, 0.5], ["Bi", "4i", 0.1839, 0, 0.741]], "relaxed_in": "r²SCAN", "starting_structure": "a calculated one from the Alexandria database"}, "values": {"plasma_frequency_eV": 3.94, "rms_fermi_velocity_1e5_m_per_s": 4.59, "resistivity_times_mean_free_path_1e-16_ohm_m2": 16.0, "lowest_plasma_frequency_eV": 3.45, "highest_plasma_frequency_eV": 4.62, "resistivity_times_mean_free_path_along_best_axis_1e-16_ohm_m2": 12.4, "resistivity_times_mean_free_path_along_worst_axis_1e-16_ohm_m2": 20.6}, "ground_state": {"method": "r²SCAN", "program": "dft", "energy_above_hull_meV_per_atom": 92, "magnetic_order": "none"}, "notes_on_the_results": {"notes": ["The plasma frequency is 4.62 eV at 11° from c, 3.64 along b and 3.45 at 11° from the normal to the bc plane, with a root mean square of 3.94. On their own k-mesh, these sums have 0.56 states per eV and atom at the Fermi level.", "The resistivity times λ is 12.4 × 10⁻¹⁶ Ω m² at 8° from c, 17.4 along b and 20.6 at 8° from the normal to the bc plane, with a harmonic mean of 16.0."]}, "run_times": {"this_property": ["r²SCAN single point with band energies, 5 runs (10 atoms, 240 k-points): from 7 s (bands at 112 k-points) to 38 s (bands at 320 k-points) on 16 vCPUs, summing to 1.7 min.", "BoltzTraP2, band interpolation and Boltzmann transport, 3 runs (10 atoms, 5 bands): from 5 s (112 irreducible k-points) to 7 s (781 irreducible k-points) on 4 vCPUs (AMD EPYC), summing to 18 s.", "Together these used 28 vCPU-minutes."]}}